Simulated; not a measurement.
{"formula": "Sr6AuP2N", "space_group": "P2_1/c", "property": "orbital make-up of the electronic states", "method": {"name": "r²SCAN+rVV10, with Löwdin's projections of the states", "program": "our DFT code", "known_error": "In our tests on 61 crystals, our DFT code and VASP agreed within 0.05 eV on a centre and 1 point on a share nine times in ten, but another choice of orbitals often changes a share by 10 to 60% of itself, and typically moves a centre by 0.1 eV, or by 0.3 for an early metal's d and 0.7 for a metal's p."}, "notes": ["Our DFT code projects the states on free atoms' orbitals, made orthogonal by Löwdin's method, and our own script averages over energy, so counts and shares are approximate.", "A shell's centre is the mean energy of the middle 80% of its filled states, over all its element's atoms, and its marks are the means around their 10% and 90% points. Its count includes its share of the bonds, so a formally empty shell has one too.", "What a shell has below the lowest energy that is counted, as in the 2s bands of N, O and F, is left out, so its count can be short.", "Energies are from the valence-band top, and states are counted down to −12 eV. A shell may have gaps between its marks, so its centre is a mean and needn't be a level. Weight in a distant band can pull a mark far out, and the centre too.", "The shares of the highest filled and the lowest empty state are means over any states that are degenerate with them. Those within 0.3 eV can differ, since a flatter band nearby can outweigh that state.", "The rest of the states lies in shells that aren't named, such as most elements' outer s, or in no orbital, as between the atoms. At the lowest empty state it is so large that the named shells are a poor description. Most metals' empty p shells aren't projected on, so their neighbours' counts and shares take in part of that weight.", "The empty d shell of Sr is projected on for the shares, and not for the counts.", "The d shell of Sr is wide enough to take in part of the neighbours' states, so its weight in the filled states can be too high.", "These states are calculated without spin–orbit coupling, which would split Au 5d.", "The remaining notes are on the crystal's structure and ground state.", "The ground state's two gaps alone don't show whether spin–orbit coupling has inverted the bands."], "caution": "The crystal's structure or ground state is in some doubt; see the notes after the results.", "structure": {"cell": {"a": 7.219, "b": 7.828, "c": 12.127, "beta": 121.3}, "sites": [["Sr", "4e", 0.1439, 0.168, 0.4386], ["Sr", "4e", 0.2644, 0.7114, 0.4174], ["Sr", "4e", 0.4318, 0.0658, 0.2747], ["Au", "2a", 0, 0, 0], ["P", "4e", 0.1865, 0.0989, 0.7327], ["N", "2d", 0.5, 0, 0.5]], "relaxed_in": "r²SCAN+rVV10", "starting_structure": "a calculated one from the Alexandria database"}, "values": {"filled_shells": {"Au 5d": {"electrons_per_atom": 9.9, "centre_eV": -4.78, "lower_mark_eV": -4.9, "upper_mark_eV": -4.6}, "P 3p": {"electrons_per_atom": 4.9, "centre_eV": -2.16, "lower_mark_eV": -2.9, "upper_mark_eV": -1.7}, "N 2p": {"electrons_per_atom": 4.8, "centre_eV": -2.06, "lower_mark_eV": -2.7, "upper_mark_eV": -1.7}}, "shares_within_0.3_eV_of_the_valence_band_top_percent": {"Sr 4d": 57, "P 3p": 10, "N 2p": 3, "the rest": 30}, "shares_within_0.3_eV_of_the_conduction_band_bottom_percent": {"Sr 4d": 58, "P 3p": 6, "N 2p": 2, "the rest": 34}, "shares_of_the_highest_filled_state_percent": {"Sr 4d": 49, "P 3p": 11, "N 2p": 3, "the rest": 37}, "shares_of_the_lowest_empty_state_percent": {"Sr 4d": 47, "P 3p": 4, "N 2p": 2, "Au 5d": 1, "the rest": 46}}, "ground_state": {"method": "r²SCAN+rVV10", "program": "our DFT code", "energy_above_hull_meV_per_atom": 98, "magnetic_order": "none"}, "notes_on_the_results": {"notes": ["The remaining notes are on the crystal's structure and ground state.", "In r²SCAN+rVV10, a gap as narrow as this crystal's is often half the real one, or less."]}, "run_times": {"this_property": ["Our DFT code, r²SCAN+rVV10 single point with density of states, 2 runs (20 atoms, 48 k-points, 336-point k-mesh for the density of states): 71 s to 1.9 min each on 16 vCPUs (Intel Xeon).", "Of these, the runs added for the analysis of the shells (methods run: r²SCAN+rVV10) used 31 vCPU-minutes.", "Of these, the runs added for the analysis of the band edges (methods run: r²SCAN+rVV10) used 19 vCPU-minutes.", "A calculation may also rest on runs that weren't added for it."]}}